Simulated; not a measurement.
{"formula": "Sc2SiC", "space_group": "C2/c", "property": "electric field gradients and quadrupole couplings", "method": {"name": "r²SCAN", "program": "dft", "known_error": "In our tests on 74 crystals, 83 quadrupole couplings of various elements lay typically 10% from the measured ones, and within 25% four times in five, though small ones can be far off."}, "notes": ["The gradients are for atoms at rest. Vzz is the tensor's principal value of largest size. A coupling is the size of eQVzz/h, for the isotope's tabulated quadrupole moment Q (Stone, IAEA, INDC(NDS)-0833, 2021). A site's number counts its element's sites in the structure's order."], "caution": "Some of these results are doubtful; see the notes after them.", "structure": {"cell": {"a": 10.074, "b": 5.714, "c": 14.263, "beta": 103.39}, "sites": [["Sc", "8f", 0.0534, 0.0705, 0.9086], ["Sc", "8f", 0.1122, 0.4116, 0.0867], ["Sc", "8f", 0.2215, 0.4145, 0.4123], ["Si", "4e", 0, 0.3324, 0.25], ["Si", "8f", 0.2065, 0.112, 0.2501], ["C", "4c", 0.25, 0.25, 0], ["C", "8f", 0.0815, 0.2441, 0.504]], "relaxed_in": "r²SCAN", "starting_structure": "a calculated one from the Open Quantum Materials Database"}, "values": {"sites": {"Sc1": {"Vzz_1e21_V_per_m2": 2.63, "asymmetry": 0.34, "Vzz_axis": "at 28° to its shortest bond (to C)", "isotope": "45Sc", "quadrupole_coupling_size_MHz": 14.0, "highest_NQR_line_MHz": 2.97}, "Sc2": {"Vzz_1e21_V_per_m2": -0.89, "asymmetry": 0.96, "Vzz_axis": "at 69° to its shortest bond (to C)", "isotope": "45Sc", "quadrupole_coupling_size_MHz": 4.72, "highest_NQR_line_MHz": 0.912}, "Sc3": {"Vzz_1e21_V_per_m2": 0.94, "asymmetry": 0.49, "Vzz_axis": "at 30° to its shortest bond (to C)", "isotope": "45Sc", "quadrupole_coupling_size_MHz": 4.98, "highest_NQR_line_MHz": 1.04}, "Si1": {"Vzz_1e21_V_per_m2": -5.72, "asymmetry": 0.26}, "Si2": {"Vzz_1e21_V_per_m2": -7.98, "asymmetry": 0.56}, "C1": {"Vzz_1e21_V_per_m2": 0.94, "asymmetry": 0.05}, "C2": {"Vzz_1e21_V_per_m2": 0.68, "asymmetry": 0.41}}}, "ground_state": {"method": "r²SCAN", "program": "dft", "energy_above_hull_meV_per_atom": 86, "magnetic_order": "none"}, "notes_on_the_results": {"notes": ["At Si1, Si2, C1 and C2, a coarser mesh of k-points may change the gradient by up to a quarter, or by 0.04 × 10²¹ V/m² where it is small.", "Where the asymmetry is near 1, Vzz's sign and axis say little.", "The remaining notes are on the crystal's structure and ground state.", "The crystal's relaxation moved far from the starting structure."]}, "run_times": {"this_property": ["r²SCAN single point with electric field gradients, 2 runs (24 atoms): 28 s (243 k-points) and 43 s (484 k-points) on 16 vCPUs (Intel Xeon)."]}}